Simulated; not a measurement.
{"material": "amorphous SiO₂/largely crystalline HfO₂ with an oxide layer of 50% La and 50% Na", "family": "dipole layers between amorphous silica and largely crystalline hafnia", "design": {"dopant": "Na", "codopant": "La", "share": 50}, "added_cations_1e14_per_cm2": {"La": 3.63, "Na": 3.63}, "method": "Learned potentials made this structure. NEP89 quenched the two films, and PET-MAD relaxed them, and then, with every mass set to 25 u, melted the middle of the stack at 5000 K, held it at 3200 K for 4.5 ps, cooled it to 1400 K in 9 ps and then to 100 K, and relaxed it. r²SCAN at 500 eV (PAW, Γ point, dipole correction) then relaxed it for up to 12 steps, towards 0.12 eV/Å. Atoms tagged 0 stayed where the potentials put them, and those tagged 2 moved as one body. The undoped stacks' and crystalline oxides' values were calculated beforehand in the DFT code, with the same PAW files. A threshold shift is the vacuum step of a blank, which is the same stack with a layer of HfO₂, less this stack's.", "check_against_measurements": "This method missed its check: for six elements, differences between mean shifts were 0.32 V off, where 0.25 was allowed and predicting no change gives 0.44. That supports a large change's direction, and not its size. The other quantities are unchecked. No measured shift was compared for Na.", "limits": "There is no silicon channel, gate metal or fixed charge, and the layer was put at the interface by hand. The potentials have no explicit long-range electrostatics. PET-MAD's energies favour large dipoles more than r²SCAN's do, so it probably exaggerates differences between layers. The slab's free faces can set its gap. The melt's height is fixed by an assumed volume for each oxide, which the added thickness mostly repeats.", "note": "This is one small glass. Its step scatters from glass to glass by 0.6 to 1.2 V, depending on the layer, so only the mean of many is a prediction. A state's shares are as the DFT code divides it among the atoms, and another division would give other shares.", "zero_of_the_shifts": "The blank only adds HfO₂ to HfO₂, which should shift nothing, yet its vacuum step lies 0.26 ± 0.05 V from that of the stack with no layer, for an unknown cause. So the zero of these shifts is unsure by about that much, and those from the blank were mostly more negative than the measured ones.", "threshold_shift_of_all_cells_V": {"mean": -1.167, "standard_error": 0.083, "cells": 125, "mean_from_the_stack_with_no_layer": -0.897}, "r2SCAN": {"vacuum_step_hafnia_less_silica_eV": -0.243, "slab_gap_eV": 4.301, "highest_filled_state_shares": {"O": 0.94, "Si": 0.0, "Hf": 0.04, "Na": 0.0, "La": 0.01}, "lowest_empty_state_shares": {"O": 0.65, "Si": 0.2, "Hf": 0.05, "Na": 0.04, "La": 0.07}, "threshold_shift_V": -1.459, "largest_force_left_eV_per_angstrom": 0.318, "dopants": {"La": {"effective_coordination_number": 4.84, "oxygen_bond_angstrom": 2.408, "share_of_its_oxygens_on_Si": 0.39, "share_of_its_oxygens_on_Hf": 0.67}, "Na": {"effective_coordination_number": 4.94, "oxygen_bond_angstrom": 2.405, "share_of_its_oxygens_on_Si": 0.68, "share_of_its_oxygens_on_Hf": 0.36}}, "Si_O_Si_bridges": 44, "oxygens_on_one_Si": 8, "O_O_bonds": 0}, "structure_from_the_learned_potentials": {"cell_angstrom": [10.5, 10.5, 29.0], "elements": "O O O O O Si Si Si Si O Si Si O O O O O O O O Si Si O O Si Si O O O O Si O O Si Si O O Si O O Si Si Si Si O Si O O O O O O Si Si O O O Si O O O O O Si O O O O O Si O O Hf O Hf Hf Hf Hf O O O O O O O O O O O Hf O O O O O O O O O O O O O O Hf Hf Hf O O O O O Hf Hf Hf O O O O O Hf Hf Hf Hf Hf Hf O Hf O Hf Hf O O O O O Hf Hf O O Hf O O O O Na O O Na Na O O La O La Na La O O La", "tags": "0110100111100100111001010110001111000011111110111000011100000000001110012211112111212112212221211212122112122121212112121221222211221111212221121111111111111111", "positions_angstrom": [[1.5, 6.109, 8.786], [1.961, 2.018, 12.776], [1.62, 8.691, 14.458], [9.453, 1.032, 5.459], [0.529, 6.932, 12.666], [4.208, 8.184, 6.464], [9.647, 2.476, 6.254], [9.5, 6.417, 13.076], [1.844, 7.35, 13.609], [3.84, 9.291, 10.733], [7.192, 4.153, 9.758], [3.072, 6.487, 8.653], [7.533, 4.379, 8.156], [9.683, 4.813, 12.529], [8.498, 3.562, 5.841], [2.8, 2.696, 7.778], [2.439, 1.727, 10.099], [0.733, 0.332, 11.266], [8.143, 6.874, 12.231], [9.347, 2.106, 7.817], [7.524, 4.675, 6.569], [9.868, 4.38, 10.94], [7.769, 8.031, 7.898], [3.17, 3.363, 14.594], [6.704, 9.218, 7.928], [0.153, 6.954, 9.177], [6.054, 5.427, 13.174], [3.265, 4.152, 5.694], [8.193, 6.123, 6.185], [9.105, 8.671, 5.658], [1.367, 1.801, 11.281], [5.674, 0.612, 11.18], [9.144, 0.216, 9.924], [5.764, 2.198, 11.635], [9.963, 10.041, 5.971], [0.976, 9.902, 5.451], [5.645, 8.907, 6.743], [2.952, 1.328, 8.643], [6.725, 2.142, 12.912], [0.513, 3.206, 11.036], [6.63, 6.266, 11.952], [4.041, 7.766, 11.289], [10.096, 9.728, 10.865], [3.456, 2.217, 13.477], [9.965, 5.747, 10.07], [2.338, 2.895, 6.222], [9.328, 9.372, 12.196], [3.633, 6.685, 10.158], [6.745, 5.526, 10.485], [3.351, 7.867, 7.818], [0.69, 3.065, 6.09], [9.98, 10.101, 7.593], [4.397, 5.188, 6.332], [4.949, 10.24, 10.038], [5.994, 9.188, 9.387], [5.616, 7.551, 11.684], [5.934, 4.643, 6.129], [2.359, 10.478, 6.066], [3.961, 5.355, 7.901], [3.424, 9.337, 5.644], [2.252, 0.192, 7.699], [2.692, 1.472, 5.472], [4.458, 0.77, 8.907], [8.807, 7.499, 6.791], [10.143, 7.243, 7.654], [4.354, 6.725, 5.718], [0.134, 8.376, 10.011], [8.57, 3.595, 10.432], [6.138, 3.01, 10.253], [9.003, 0.622, 8.374], [7.481, 0.161, 7.945], [3.113, 7.593, 12.571], [4.004, 4.984, 23.12], [5.154, 3.233, 23.545], [5.47, 7.048, 18.006], [6.256, 0.939, 14.655], [2.453, 5.011, 19.261], [8.259, 8.265, 19.43], [10.404, 3.243, 23.549], [7.328, 1.493, 18.057], [3.678, 3.521, 18.347], [9.344, 3.21, 19.827], [2.712, 3.241, 23.495], [3.851, 6.544, 19.081], [5.474, 4.985, 21.731], [9.902, 9.28, 16.678], [6.603, 3.536, 19.838], [5.473, 8.486, 21.728], [10.4, 10.242, 23.544], [2.891, 1.648, 19.328], [7.958, 10.24, 23.494], [8.001, 8.49, 21.537], [5.475, 1.488, 21.726], [7.037, 8.509, 17.847], [2.709, 10.238, 23.491], [7.048, 10.22, 19.952], [1.389, 5.057, 17.638], [2.753, 1.493, 21.536], [9.25, 6.625, 18.993], [2.751, 8.492, 21.532], [5.44, 0.023, 16.312], [5.151, 10.237, 23.541], [5.149, 6.735, 23.543], [7.876, 4.139, 17.621], [2.715, 8.31, 19.403], [1.339, 10.243, 22.018], [8.497, 2.524, 16.504], [8.002, 4.989, 21.539], [10.4, 6.739, 23.545], [1.68, 3.179, 19.904], [7.957, 6.743, 23.494], [4.477, 8.986, 18.581], [6.593, 3.237, 22.019], [5.956, 10.339, 18.214], [1.342, 3.243, 22.02], [1.848, 8.694, 17.656], [6.763, 6.747, 19.812], [8.004, 1.492, 21.538], [2.1, 1.079, 17.519], [7.961, 3.24, 23.496], [5.778, 3.258, 17.988], [4.002, 8.486, 23.117], [9.252, 8.49, 23.122], [8.315, 4.829, 19.438], [6.588, 6.736, 22.02], [9.255, 4.989, 23.123], [2.708, 6.742, 23.487], [4.007, 1.486, 23.12], [1.844, 10.28, 19.815], [8.663, 1.36, 19.547], [6.59, 10.238, 22.019], [0.223, 8.492, 21.732], [9.925, 1.588, 17.727], [4.809, 1.376, 18.867], [4.134, 0.912, 14.12], [8.269, 1.122, 15.089], [9.256, 1.492, 23.123], [0.472, 10.252, 17.939], [0.225, 1.495, 21.732], [2.753, 4.987, 21.534], [1.338, 6.741, 22.016], [2.347, 6.075, 14.476], [4.66, 7.454, 16.171], [0.223, 4.991, 21.73], [9.956, 3.362, 15.448], [1.438, 4.404, 13.26], [6.303, 2.721, 16.022], [6.804, 9.693, 14.015], [8.753, 2.869, 13.45], [7.128, 9.335, 11.82], [9.297, 6.807, 14.595], [4.327, 2.751, 12.185], [3.408, 9.36, 15.846], [1.492, 6.768, 19.936], [8.999, 9.266, 14.587], [0.007, 6.838, 16.868], [4.625, 5.383, 14.99], [9.591, 9.995, 19.432], [5.501, 5.188, 17.272], [1.44, 3.189, 16.472]]}, "structure_after_r2SCAN": {"cell_angstrom": [10.5, 10.5, 29.0], "elements": "O O O O O Si Si Si Si O Si Si O O O O O O O O Si Si O O Si Si O O O O Si O O Si Si O O Si O O Si Si Si Si O Si O O O O O O Si Si O O O Si O O O O O Si O O O O O Si O O Hf O Hf Hf Hf Hf O O O O O O O O O O O Hf O O O O O O O O O O O O O O Hf Hf Hf O O O O O Hf Hf Hf O O O O O Hf Hf Hf Hf Hf Hf O Hf O Hf Hf O O O O O Hf Hf O O Hf O O O O Na O O Na Na O O La O La Na La O O La", "tags": "0110100111100100111001010110001111000011111110111000011100000000001110012211112111212112212221211212122112122121212112121221222211221111212221121111111111111111", "positions_angstrom": [[1.5, 6.109, 8.786], [1.999, 1.965, 12.723], [1.478, 8.616, 14.464], [9.453, 1.032, 5.459], [0.51, 6.914, 12.551], [4.208, 8.184, 6.464], [9.647, 2.476, 6.254], [9.478, 6.402, 12.954], [1.787, 7.334, 13.541], [3.81, 9.305, 10.684], [7.168, 4.145, 9.728], [3.072, 6.487, 8.653], [7.533, 4.379, 8.156], [9.654, 4.797, 12.459], [8.498, 3.562, 5.841], [2.8, 2.696, 7.778], [2.421, 1.731, 10.077], [0.746, 0.287, 11.234], [8.119, 6.86, 12.113], [9.347, 2.106, 7.817], [7.524, 4.675, 6.569], [9.844, 4.348, 10.896], [7.769, 8.031, 7.898], [3.261, 3.267, 14.515], [6.704, 9.218, 7.928], [0.148, 6.935, 9.173], [6.018, 5.398, 13.046], [3.265, 4.152, 5.694], [8.193, 6.123, 6.185], [9.105, 8.671, 5.658], [1.356, 1.762, 11.258], [5.71, 0.583, 11.138], [9.14, 0.196, 9.923], [5.793, 2.189, 11.522], [9.963, 10.041, 5.971], [0.976, 9.902, 5.451], [5.645, 8.907, 6.743], [2.952, 1.328, 8.643], [6.829, 2.164, 12.733], [0.438, 3.121, 11.024], [6.6, 6.266, 11.863], [4.011, 7.794, 11.277], [10.087, 9.692, 10.879], [3.518, 2.175, 13.349], [9.941, 5.694, 9.993], [2.338, 2.895, 6.222], [9.349, 9.338, 12.222], [3.597, 6.695, 10.167], [6.695, 5.53, 10.396], [3.351, 7.867, 7.818], [0.69, 3.065, 6.09], [9.98, 10.101, 7.593], [4.397, 5.188, 6.332], [4.951, 10.224, 10.019], [5.986, 9.161, 9.371], [5.592, 7.566, 11.635], [5.934, 4.643, 6.129], [2.359, 10.478, 6.066], [3.961, 5.355, 7.901], [3.424, 9.337, 5.644], [2.252, 0.192, 7.699], [2.692, 1.472, 5.472], [4.458, 0.77, 8.907], [8.807, 7.499, 6.791], [10.143, 7.243, 7.654], [4.354, 6.725, 5.718], [0.107, 8.35, 10.004], [8.53, 3.569, 10.415], [6.115, 2.978, 10.123], [9.003, 0.622, 8.374], [7.481, 0.161, 7.945], [3.096, 7.726, 12.582], [4.47, 4.941, 22.756], [5.62, 3.19, 23.181], [5.885, 7.014, 17.71], [6.414, 0.928, 14.437], [2.948, 4.977, 18.949], [8.774, 8.325, 18.916], [10.87, 3.2, 23.185], [7.686, 1.431, 17.657], [4.118, 3.446, 18.049], [9.84, 3.232, 19.384], [3.178, 3.198, 23.132], [4.316, 6.516, 18.848], [5.94, 4.942, 21.367], [9.954, 8.987, 17.004], [7.123, 3.386, 19.505], [5.939, 8.443, 21.364], [10.866, 10.199, 23.18], [3.332, 1.602, 19.009], [8.424, 10.197, 23.13], [8.466, 8.447, 21.173], [5.941, 1.445, 21.362], [7.369, 8.502, 17.407], [3.175, 10.195, 23.127], [7.468, 10.155, 19.568], [1.969, 5.092, 17.276], [3.219, 1.45, 21.172], [9.719, 6.599, 18.689], [3.217, 8.449, 21.168], [5.559, 0.102, 16.09], [5.617, 10.194, 23.177], [5.614, 6.692, 23.18], [8.268, 4.091, 17.278], [3.128, 8.255, 19.08], [1.805, 10.2, 21.654], [8.787, 2.49, 16.102], [8.468, 4.946, 21.175], [10.866, 6.696, 23.181], [2.103, 3.139, 19.516], [8.423, 6.7, 23.13], [4.856, 8.943, 18.274], [7.058, 3.194, 21.655], [6.309, 10.296, 17.904], [1.808, 3.2, 21.656], [2.168, 8.662, 17.367], [7.244, 6.722, 19.388], [8.47, 1.449, 21.174], [2.487, 0.984, 17.238], [8.427, 3.197, 23.132], [6.186, 3.2, 17.691], [4.467, 8.443, 22.753], [9.718, 8.446, 22.758], [8.759, 4.853, 19.07], [7.054, 6.693, 21.656], [9.721, 4.946, 22.759], [3.173, 6.698, 23.123], [4.473, 1.443, 22.756], [2.251, 10.225, 19.492], [9.008, 1.445, 19.191], [7.056, 10.195, 21.655], [0.689, 8.449, 21.368], [10.267, 1.484, 17.295], [5.243, 1.34, 18.644], [4.254, 0.852, 13.89], [8.477, 1.01, 14.777], [9.721, 1.449, 22.759], [0.825, 10.21, 17.789], [0.691, 1.452, 21.369], [3.218, 4.944, 21.17], [1.803, 6.698, 21.652], [2.332, 6.048, 14.349], [4.883, 7.399, 15.929], [0.689, 4.948, 21.366], [10.283, 3.248, 15.056], [1.216, 4.304, 13.493], [6.598, 2.688, 15.711], [6.878, 9.602, 13.949], [9.027, 2.419, 12.981], [7.178, 9.271, 11.777], [9.278, 6.745, 14.484], [4.359, 2.749, 12.061], [3.659, 9.308, 15.558], [1.927, 6.707, 19.578], [9.008, 9.104, 14.717], [0.639, 6.89, 16.651], [4.661, 5.31, 14.893], [10.039, 10.156, 19.34], [5.877, 5.146, 17.009], [1.63, 3.078, 16.407]]}, "run_times": ["melt and quench of 2 cells with the learned potential PET-MAD, 64 runs (160 atoms): 2,275 to 6,032 s each on 4 vCPUs (AMD EPYC, Intel Xeon).", "r²SCAN relaxation, 125 runs (160 atoms): 146 to 963 s each on 16 vCPUs (AMD EPYC, Intel Xeon).", "HSE06 single point, 4 runs (160 atoms): 442 to 851 s each on 16 vCPUs (AMD EPYC, Intel Xeon)."]}